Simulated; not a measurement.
{"formula": "CsPb3Cl7", "space_group": "C2/m", "property": "band gap", "method": {"name": "HSE06, without phonons or spin–orbit coupling, but for the values that name the coupling", "program": "dft", "known_error": "In our tests on ten halides of Tl or Pb, HSE06 without spin–orbit coupling missed the measured gap by 0.3 eV on average, either way."}, "notes": ["HSE06's band edges were sought on its k-mesh, at points where the ground state's bands lie at or near their edges, and where its own levels pointed to a narrower gap. So a place that symmetry doesn't fix is usually taken from those bands, and is only rough.", "The change that spin–orbit coupling makes to the gap is from HSE06 made self-consistent with it.", "In our tests on five halides of Tl or Pb, HSE06's gap with the coupling was 0.4 to 1.0 eV narrower than the measured one.", "Coordinates of k are in the reciprocal axes of the conventional cell."], "values": {"band_gap_eV": 3.99, "gap_type": "indirect", "valence_top_at": "near k = (0.35, 0, 0.15)", "conduction_bottom_at": "near k = (0.01, 0.42, 0.49)", "least_direct_gap_eV": 4.19, "least_direct_gap_at": "zone-boundary point k = (0.5, 0.5, 0)", "band_gap_with_spin_orbit_eV": 3.49, "least_direct_gap_with_spin_orbit_eV": 3.6}, "structure": {"cell": {"a": 8.958, "b": 10.539, "c": 7.189, "beta": 104.72}, "sites": [["Cs", "2a", 0, 0, 0], ["Pb", "2b", 0, 0.5, 0], ["Pb", "4h", 0, 0.2705, 0.5], ["Cl", "2c", 0, 0, 0.5], ["Cl", "4i", 0.3496, 0, 0.3043], ["Cl", "8j", 0.185, 0.2981, 0.2206]], "relaxed_in": "r²SCAN+rVV10", "starting_structure": "a calculated one from the Alexandria database"}, "ground_state": {"method": "r²SCAN+rVV10", "program": "dft", "energy_above_hull_meV_per_atom": 54, "band_gap_eV": 3.47, "band_gap_with_spin_orbit_eV": 2.96, "magnetic_order": "none"}, "run_times": {"this_property": ["HSE06 single point with band energies, 2 runs (11 atoms): 9 s (12 k-points, bands at 3 k-points) and 15 s (18 k-points, bands at 8 k-points) on 16 vCPUs (Intel Xeon).", "HSE06+SOC single point with band energies (11 atoms, 12 k-points, bands at 3 k-points): 84 s on 16 vCPUs (Intel Xeon).", "Together these used 29 vCPU-minutes."]}}